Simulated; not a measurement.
{"material": "amorphous SiO₂/largely crystalline HfO₂ with an oxide layer of 75% Ge and 25% B", "family": "dipole layers between amorphous silica and largely crystalline hafnia", "design": {"dopant": "Ge", "codopant": "B", "share": 25}, "added_cations_1e14_per_cm2": {"B": 1.81, "Ge": 5.44}, "method": "Learned potentials made this structure. NEP89 quenched the two films, and PET-MAD relaxed them, and then, with every mass set to 25 u, melted the middle of the stack at 5000 K, held it at 3200 K for 4.5 ps, cooled it to 1400 K in 9 ps and then to 100 K, and relaxed it. r²SCAN at 500 eV (PAW, Γ point, dipole correction) then relaxed it for up to 12 steps, towards 0.12 eV/Å. Atoms tagged 0 stayed where the potentials put them, and those tagged 2 moved as one body. The undoped stacks' and crystalline oxides' values were calculated beforehand in the DFT code, with the same PAW files. A threshold shift is the vacuum step of a blank, which is the same stack with a layer of HfO₂, less this stack's.", "check_against_measurements": "This method missed its check: for six elements, differences between mean shifts were 0.32 V off, where 0.25 was allowed and predicting no change gives 0.44. That supports a large change's direction, and not its size. The other quantities are unchecked. No measured shift was compared for B. No measured shift was compared for Ge.", "limits": "There is no silicon channel, gate metal or fixed charge, and the layer was put at the interface by hand. The potentials have no explicit long-range electrostatics. PET-MAD's energies favour large dipoles more than r²SCAN's do, so it probably exaggerates differences between layers. The slab's free faces can set its gap. The melt's height is fixed by an assumed volume for each oxide, which the added thickness mostly repeats.", "note": "This is one small glass. Its step scatters from glass to glass by 0.6 to 1.2 V, depending on the layer, so only the mean of many is a prediction. A state's shares are as the DFT code divides it among the atoms, and another division would give other shares.", "zero_of_the_shifts": "The blank only adds HfO₂ to HfO₂, which should shift nothing, yet its vacuum step lies 0.26 ± 0.05 V from that of the stack with no layer, for an unknown cause. So the zero of these shifts is unsure by about that much, and those from the blank were mostly more negative than the measured ones. This layer's mean shift is negative from the blank and positive from the stack with no layer, so the calculation doesn't show which way it moves a threshold.", "threshold_shift_of_all_cells_V": {"mean": -0.161, "standard_error": 0.087, "cells": 124, "mean_from_the_stack_with_no_layer": 0.099}, "r2SCAN": {"vacuum_step_hafnia_less_silica_eV": -0.086, "slab_gap_eV": 1.918, "highest_filled_state_shares": {"Si": 0.0, "O": 0.94, "Hf": 0.05, "Ge": 0.0, "B": 0.0}, "lowest_empty_state_shares": {"Si": 0.01, "O": 0.53, "Hf": 0.05, "Ge": 0.41, "B": 0.0}, "threshold_shift_V": -0.765, "largest_force_left_eV_per_angstrom": 0.101, "dopants": {"B": {"effective_coordination_number": 2.95, "oxygen_bond_angstrom": 1.367, "share_of_its_oxygens_on_Si": 0.33, "share_of_its_oxygens_on_Hf": 0.5}, "Ge": {"effective_coordination_number": 3.93, "oxygen_bond_angstrom": 1.752, "share_of_its_oxygens_on_Si": 0.37, "share_of_its_oxygens_on_Hf": 0.42}}, "Si_O_Si_bridges": 42, "oxygens_on_one_Si": 12, "O_O_bonds": 0}, "structure_from_the_learned_potentials": {"cell_angstrom": [10.5, 10.5, 29.0], "elements": "Si O Si O O O O O O Si O O O O Si Si O Si O Si O O O O Si O Si Si O O Si O O Si Si Si O O O Si O Si O O O Si Si Si Si O O O O O O O O O O O Si Si O O Si O O Si O O O O O O O Hf Hf O O Hf O O O Hf O O Hf O Hf O O Hf O Hf O O Hf Hf O O Hf O O Hf O O O O Hf Hf Hf O O O O O Hf O Hf O O O O O O O O Hf Hf O O O Hf Hf Hf O O O O O O Hf Hf O O Ge O Ge O B O O O O B O O O O O O Ge O Ge Ge O Ge", "tags": "00010100001101010001111001111001111101100101001000011001000111011110001111212111112121212121211111221211212122221112212222211211122122121222122211111111111111111111111", "positions_angstrom": [[9.522, 5.212, 6.42], [1.116, 10.161, 7.631], [8.882, 2.516, 6.413], [5.504, 7.684, 12.145], [2.77, 6.05, 5.588], [8.225, 2.853, 12.644], [8.828, 3.955, 5.636], [6.67, 3.954, 8.986], [2.35, 8.626, 5.706], [1.227, 9.735, 6.041], [0.958, 6.231, 13.181], [8.847, 5.876, 12.564], [7.623, 1.512, 6.146], [4.185, 8.416, 9.927], [9.323, 7.994, 6.36], [3.386, 4.46, 9.152], [2.025, 3.406, 5.325], [4.542, 7.228, 8.871], [2.175, 1.933, 7.376], [3.826, 10.017, 12.899], [8.601, 1.056, 10.614], [0.828, 1.819, 9.588], [2.7, 2.137, 11.396], [5.944, 7.46, 8.052], [6.15, 8.318, 6.672], [5.289, 10.257, 12.21], [10.19, 6.806, 12.306], [10.437, 8.045, 9.461], [2.854, 0.176, 9.364], [8.635, 5.38, 7.788], [1.447, 2.0, 5.919], [6.871, 9.449, 10.27], [6.425, 2.317, 10.825], [8.034, 2.502, 11.074], [0.512, 3.016, 13.457], [1.439, 2.873, 10.664], [1.71, 0.561, 5.198], [4.256, 3.137, 9.467], [6.977, 4.652, 14.272], [3.375, 7.465, 6.156], [9.518, 6.581, 5.578], [6.323, 9.068, 11.766], [7.717, 8.217, 6.252], [4.279, 5.77, 9.533], [3.365, 7.484, 7.781], [2.111, 4.739, 6.302], [2.805, 9.261, 10.161], [8.258, 4.146, 8.763], [6.875, 0.624, 7.312], [3.033, 4.495, 7.597], [9.944, 7.774, 7.866], [7.692, 8.969, 12.58], [0.369, 3.176, 11.845], [5.924, 9.937, 6.765], [8.842, 2.826, 8.011], [9.541, 9.286, 9.971], [4.935, 7.755, 5.701], [0.576, 4.932, 6.8], [10.242, 9.147, 5.672], [1.509, 8.418, 9.67], [8.242, 10.2, 9.768], [5.782, 2.689, 9.389], [5.98, 1.523, 8.305], [10.257, 6.888, 10.644], [4.89, 7.497, 13.674], [8.725, 3.799, 10.299], [9.924, 8.284, 12.945], [1.67, 0.915, 8.528], [10.326, 1.927, 6.042], [8.086, 10.448, 8.158], [2.004, 4.249, 10.003], [3.936, 8.817, 13.971], [4.923, 1.399, 20.131], [4.697, 6.711, 16.654], [1.395, 4.708, 23.798], [1.032, 10.385, 18.043], [8.4, 6.153, 22.267], [9.903, 1.146, 18.216], [0.543, 10.237, 16.131], [10.166, 7.413, 19.67], [2.021, 8.726, 18.388], [1.615, 3.503, 19.401], [6.643, 2.317, 21.792], [10.186, 2.537, 19.578], [1.388, 2.264, 23.735], [6.853, 9.057, 19.447], [3.144, 3.56, 23.374], [1.252, 6.25, 19.922], [6.645, 3.567, 23.378], [1.911, 3.917, 16.349], [4.898, 9.958, 23.794], [3.073, 2.133, 19.666], [10.142, 7.56, 21.776], [3.516, 7.478, 18.114], [8.251, 1.068, 20.187], [9.949, 9.256, 18.967], [8.213, 10.222, 18.554], [6.674, 2.485, 19.736], [6.648, 10.287, 21.981], [8.401, 9.965, 23.792], [5.267, 4.958, 17.588], [3.148, 5.031, 21.982], [1.843, 6.436, 16.404], [8.373, 5.078, 18.48], [10.144, 10.286, 21.97], [6.186, 4.418, 19.273], [3.143, 2.31, 21.786], [4.26, 3.076, 18.134], [4.898, 0.902, 22.272], [10.148, 8.814, 23.36], [1.396, 0.898, 22.259], [10.137, 2.314, 21.78], [1.448, 0.949, 19.998], [3.888, 6.232, 13.911], [8.546, 6.314, 20.099], [8.396, 2.272, 23.744], [4.898, 6.149, 22.271], [10.067, 3.934, 18.053], [3.149, 8.812, 23.364], [6.658, 7.565, 21.785], [3.151, 7.558, 21.782], [3.15, 10.283, 21.974], [4.892, 4.71, 23.802], [6.185, 7.615, 14.625], [7.825, 9.345, 16.81], [1.397, 7.517, 23.73], [3.396, 5.482, 18.416], [1.235, 5.171, 18.076], [2.175, 5.618, 14.672], [8.408, 7.521, 23.742], [6.647, 5.038, 21.988], [9.015, 1.85, 15.789], [8.396, 0.906, 22.266], [1.397, 6.144, 22.263], [6.458, 7.941, 16.529], [4.891, 2.267, 23.748], [7.027, 6.312, 17.502], [4.903, 7.518, 23.74], [8.397, 4.715, 23.799], [10.147, 5.032, 21.978], [4.87, 7.582, 19.652], [6.653, 8.815, 23.37], [10.143, 3.561, 23.37], [1.399, 9.958, 23.785], [5.127, 8.927, 17.809], [9.984, 0.576, 15.077], [10.024, 4.039, 14.242], [5.735, 3.434, 14.502], [4.828, 3.305, 13.018], [5.661, 8.549, 19.102], [2.105, 3.525, 13.743], [3.429, 0.886, 13.727], [4.474, 3.844, 15.74], [8.451, 3.55, 19.866], [8.872, 9.113, 13.214], [7.226, 3.855, 16.946], [8.927, 10.118, 14.119], [2.746, 9.615, 11.752], [7.001, 1.376, 17.935], [2.566, 1.343, 17.578], [9.986, 6.375, 17.958], [8.492, 4.421, 13.408], [0.471, 1.497, 13.931], [3.166, 2.826, 16.785], [3.338, 2.437, 12.953], [6.319, 1.915, 15.124], [7.464, 2.195, 16.45]]}, "structure_after_r2SCAN": {"cell_angstrom": [10.5, 10.5, 29.0], "elements": "Si O Si O O O O O O Si O O O O Si Si O Si O Si O O O O Si O Si Si O O Si O O Si Si Si O O O Si O Si O O O Si Si Si Si O O O O O O O O O O O Si Si O O Si O O Si O O O O O O O Hf Hf O O Hf O O O Hf O O Hf O Hf O O Hf O Hf O O Hf Hf O O Hf O O Hf O O O O Hf Hf Hf O O O O O Hf O Hf O O O O O O O O Hf Hf O O O Hf Hf Hf O O O O O O Hf Hf O O Ge O Ge O B O O O O B O O O O O O Ge O Ge Ge O Ge", "tags": "00010100001101010001111001111001111101100101001000011001000111011110001111212111112121212121211111221211212122221112212222211211122122121222122211111111111111111111111", "positions_angstrom": [[9.522, 5.212, 6.42], [1.116, 10.161, 7.631], [8.882, 2.516, 6.413], [5.584, 7.644, 12.096], [2.77, 6.05, 5.588], [8.27, 2.839, 12.63], [8.828, 3.955, 5.636], [6.67, 3.954, 8.986], [2.35, 8.626, 5.706], [1.227, 9.735, 6.041], [1.101, 6.159, 13.103], [8.972, 5.844, 12.532], [7.623, 1.512, 6.146], [4.208, 8.424, 9.911], [9.323, 7.994, 6.36], [3.396, 4.453, 9.152], [2.025, 3.406, 5.325], [4.542, 7.228, 8.871], [2.175, 1.933, 7.376], [3.934, 9.982, 12.906], [8.633, 1.054, 10.597], [0.838, 1.812, 9.592], [2.73, 2.108, 11.38], [5.944, 7.46, 8.052], [6.15, 8.318, 6.672], [5.428, 10.205, 12.276], [10.324, 6.753, 12.27], [10.472, 8.05, 9.458], [2.881, 0.19, 9.337], [8.635, 5.38, 7.788], [1.447, 2.0, 5.919], [6.9, 9.458, 10.255], [6.45, 2.302, 10.818], [8.058, 2.492, 11.068], [0.588, 2.99, 13.458], [1.468, 2.857, 10.672], [1.71, 0.561, 5.198], [4.269, 3.134, 9.458], [7.036, 4.679, 14.163], [3.375, 7.465, 6.156], [9.518, 6.581, 5.578], [6.429, 9.016, 11.76], [7.717, 8.217, 6.252], [4.279, 5.771, 9.527], [3.365, 7.484, 7.781], [2.111, 4.739, 6.302], [2.846, 9.287, 10.158], [8.258, 4.146, 8.763], [6.875, 0.624, 7.312], [3.033, 4.495, 7.597], [9.944, 7.774, 7.866], [7.854, 8.818, 12.457], [0.408, 3.176, 11.848], [5.924, 9.937, 6.765], [8.842, 2.826, 8.011], [9.573, 9.288, 9.958], [4.935, 7.755, 5.701], [0.576, 4.932, 6.8], [10.242, 9.147, 5.672], [1.537, 8.458, 9.675], [8.27, 10.198, 9.762], [5.794, 2.684, 9.395], [5.98, 1.523, 8.305], [10.331, 6.867, 10.603], [5.002, 7.459, 13.641], [8.736, 3.796, 10.29], [10.089, 8.233, 12.919], [1.67, 0.915, 8.528], [10.326, 1.927, 6.042], [8.086, 10.448, 8.158], [2.022, 4.233, 10.002], [3.993, 8.743, 13.934], [5.117, 1.44, 20.04], [4.884, 6.755, 16.596], [1.595, 4.75, 23.705], [1.21, 10.409, 17.925], [8.6, 6.195, 22.175], [10.096, 1.192, 18.098], [0.633, 10.166, 16.034], [10.354, 7.45, 19.584], [2.233, 8.78, 18.294], [1.816, 3.533, 19.324], [6.843, 2.359, 21.699], [10.377, 2.558, 19.485], [1.589, 2.306, 23.642], [7.116, 9.033, 19.346], [3.344, 3.602, 23.281], [1.458, 6.31, 19.826], [6.845, 3.609, 23.285], [2.076, 3.962, 16.279], [5.098, 10.0, 23.701], [3.262, 2.158, 19.58], [10.342, 7.602, 21.684], [3.725, 7.518, 18.089], [8.446, 1.095, 20.078], [10.151, 9.288, 18.858], [8.414, 10.25, 18.446], [6.872, 2.504, 19.658], [6.848, 10.329, 21.888], [8.601, 10.007, 23.699], [5.455, 4.986, 17.505], [3.348, 5.073, 21.889], [2.023, 6.481, 16.326], [8.566, 5.112, 18.394], [10.345, 10.328, 21.878], [6.39, 4.44, 19.168], [3.343, 2.352, 21.694], [4.443, 3.096, 18.031], [5.098, 0.943, 22.179], [10.348, 8.856, 23.267], [1.596, 0.94, 22.167], [10.337, 2.356, 21.688], [1.646, 0.972, 19.879], [4.05, 6.164, 13.867], [8.745, 6.341, 20.004], [8.596, 2.314, 23.651], [5.098, 6.191, 22.178], [10.268, 3.97, 17.982], [3.35, 8.854, 23.272], [6.858, 7.607, 21.693], [3.352, 7.6, 21.689], [3.35, 10.325, 21.881], [5.092, 4.752, 23.709], [6.308, 7.668, 14.557], [8.015, 9.397, 16.689], [1.598, 7.559, 23.637], [3.594, 5.511, 18.341], [1.421, 5.216, 18.016], [2.323, 5.599, 14.649], [8.608, 7.563, 23.65], [6.847, 5.08, 21.896], [9.098, 1.788, 15.676], [8.596, 0.947, 22.173], [1.597, 6.186, 22.171], [6.646, 7.976, 16.463], [5.091, 2.309, 23.655], [7.24, 6.325, 17.372], [5.103, 7.56, 23.648], [8.597, 4.757, 23.706], [10.347, 5.073, 21.885], [5.116, 7.573, 19.597], [6.853, 8.857, 23.277], [10.344, 3.603, 23.277], [1.599, 10.0, 23.692], [5.334, 8.953, 17.774], [10.065, 0.504, 14.994], [10.093, 4.004, 14.24], [5.826, 3.431, 14.405], [4.886, 3.263, 12.944], [5.899, 8.546, 19.046], [2.184, 3.485, 13.722], [3.538, 0.852, 13.719], [4.594, 3.886, 15.644], [8.639, 3.57, 19.759], [9.011, 9.046, 13.121], [7.389, 3.859, 16.819], [9.018, 10.114, 13.952], [2.848, 9.651, 11.74], [7.155, 1.376, 17.851], [2.727, 1.367, 17.423], [10.182, 6.418, 17.872], [8.585, 4.403, 13.38], [0.567, 1.46, 13.882], [3.337, 2.857, 16.694], [3.397, 2.392, 12.933], [6.4, 1.917, 15.045], [7.57, 2.188, 16.356]]}, "run_times": ["melt and quench of 2 cells with the learned potential PET-MAD, 64 runs (167 atoms): 2,628 to 5,734 s each on 4 vCPUs (AMD EPYC, Intel Xeon).", "r²SCAN relaxation, 127 runs (167 atoms): 89 to 947 s each on 16 vCPUs (AMD EPYC, Intel Xeon).", "HSE06 single point, 4 runs (167 atoms): 550 to 1,149 s each on 16 vCPUs (AMD EPYC, Intel Xeon)."]}